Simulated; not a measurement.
{"formula": "CsPbInBr6", "space_group": "P312", "property": "effective masses", "method": {"name": "r²SCAN+rVV10 without spin–orbit coupling or phonons, as the bare bands' conductivity masses, averaged over each edge's carriers at 300 K", "program": "The DFT code and BoltzTraP2 26.3.1", "known_error": "We have no test on bands as narrow as its holes', whose masses depend strongly on the functional, and whose real carriers often hop as small polarons, while in our tests the electrons' masses of 12 semiconductors were 8% off HSE06's."}, "notes": ["A carrier's mass is the harmonic mean over directions.", "The distance to the next band is the least at one k-point, among the states within 0.1 eV of the edge.", "A density-of-states mass gives the effective density of states at 300 K, and can lie under the conductivity mass where a band isn't parabolic.", "Spin–orbit coupling on its heavy atoms can change the masses markedly.", "Coordinates of k are in the reciprocal axes of the conventional cell.", "The remaining notes are on the crystal's structure and ground state.", "Without spin–orbit coupling, the gap in r²SCAN+rVV10 of a halide of Tl or Pb is typically about 10% too narrow."], "structure": {"cell": {"a": 7.465, "c": 7.647}, "sites": [["Cs", "1a", 0, 0, 0], ["Pb", "1d", "1/3", "2/3", 0.5], ["In", "1f", "2/3", "1/3", 0.5], ["Br", "6l", 0.3869, 0.0333, 0.7093]], "relaxed_in": "r²SCAN+rVV10", "starting_structure": "a calculated one from the Alexandria database"}, "values": {"electron_mass_mₑ": 1.1, "electron_masses_by_direction_mₑ": {"in the ab plane": 1.2, "along c": 0.86}, "electron_density_of_states_mass_mₑ": 0.98, "effective_density_of_conduction_states_at_300_K_per_cm3": 2.4e+19, "conduction_bottom_at": "Γ", "distance_to_the_next_conduction_band_eV": 1.3, "hole_mass_mₑ": 19, "hole_masses_by_direction_mₑ": {"in the ab plane": 18, "along c": 24}, "hole_density_of_states_mass_mₑ": 15, "effective_density_of_valence_states_at_300_K_per_cm3": 1.5e+21, "valence_top_at": "near k = (0.33, 0.33, 0.33)", "distance_to_the_next_valence_band_eV": 0.49}, "ground_state": {"method": "r²SCAN+rVV10", "program": "dft", "energy_above_hull_meV_per_atom": 66, "magnetic_order": "none"}, "run_times": {"this_property": ["r²SCAN+rVV10 single point with band energies, 3 runs (9 atoms, 3×3×3 k-mesh): from 5 s (bands at 1 k-point) to 27 s (bands at 43 k-points) on 4 vCPUs, summing to 41 s.", "r²SCAN+rVV10 single point with band energies, 3 runs (9 atoms, 3×3×3 k-mesh): from 8 s (bands at 120 k-points) to 19 s (bands at 320 k-points) on 16 vCPUs, summing to 39 s.", "BoltzTraP2, band interpolation and Boltzmann transport (9 atoms, 2 bands, 147 irreducible k-points): 3 s on 4 vCPUs (Intel Xeon).", "Together these used 13 vCPU-minutes."]}}